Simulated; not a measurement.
{"formula": "EuMgH4", "space_group": "Cmc2_1", "property": "Mössbauer parameters", "of": {"nucleus": "151Eu"}, "method": {"name": "r²SCAN", "program": "dft", "known_error": "In our tests its isomer shifts missed 26 measured ones by 1.3 mm/s on average, of a range of 14."}, "notes": ["The parameters are for atoms at rest. Velocities are for the γ ray of 21.54 keV. The coupling is eQVzz, for the ground level's tabulated quadrupole moment Q of +903 mb (Stone, IAEA, INDC(NDS)-0833, 2021).", "The isomer shift is against EuF₃, from the density at the nucleus by a straight line that is fitted to the measured shifts of 26 sites. It spreads the shifts of Eu(II) about half as widely again as they are measured. For Eu(III) it has held only in oxides and a fluoride. Beside Cl and Br, r²SCAN left that ion partly divalent, and its shift 4 mm/s too low. We haven't compared this nucleus's calculated couplings with measured ones.", "Spin–orbit coupling is left out, which can move the gradients at and beside Eu. In our tests it moved some heavy elements' by next to nothing, and Bi's in Bi₂Se₃ by over half.", "The gradients are those of the magnetic state, whose order, uneven filling of the orbitals or slight distortion can give a site a gradient or an asymmetry that the structure's symmetry forbids.", "The remaining notes are on the crystal's structure and ground state.", "r²SCAN can make the volume of a compound of divalent Eu 5% too small.", "r²SCAN puts europium's filled 4f states too high, so the real gap may be much wider than r²SCAN's.", "r²SCAN can choose the wrong magnetic order, or give one to a crystal that really has none."], "caution": "The crystal's structure or ground state is in some doubt; see the notes after the results.", "values": {"sites": {"Eu": {"isomer_shift_mm_per_s": -11.8, "quadrupole_coupling_mm_per_s": 15.77, "Vzz_1e21_V_per_m2": 12.5, "asymmetry": 0.32, "Vzz_axis": "at 77° to its shortest bond (to H)"}}}, "structure": {"cell": {"a": 3.863, "b": 13.105, "c": 5.542}, "sites": [["Eu", "4a", 0, 0.1516, 0], ["Mg", "4a", 0, 0.4163, 0.0505], ["H", "4a", 0, 0.068, 0.5965], ["H", "4a", 0, 0.2971, 0.2522], ["H", "4a", 0, 0.3322, 0.7725], ["H", "4a", 0, 0.4555, 0.4028]], "relaxed_in": "r²SCAN", "starting_structure": "a calculated one from the Materials Project"}, "ground_state": {"method": "r²SCAN", "program": "dft", "energy_above_hull_meV_per_atom": 0, "magnetic_order": "ferromagnetic"}, "notes_on_the_results": {"notes": ["No hyperfine field is given, since in our tests at Eu and Gd its contact part was 3 to 8 times the whole measured field.", "The remaining notes are on the crystal's structure and ground state.", "Learned potentials relaxed some other structures of this formula and put them higher, and DFT didn't calculate them, so one may still be lower."]}, "run_times": {"this_property": ["r²SCAN single point with electric field gradients (12 atoms, 320 k-points, spin-polarised): 25 s on 16 vCPUs (AMD EPYC)."]}}